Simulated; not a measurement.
{"conductor": "Mo (bcc)", "boundary": "Σ41 (338)[1-10] symmetric tilt boundary", "disorientation_deg": 55.9, "series": ["The resistance of grain boundaries in Mo (bcc): symmetric tilt about [1-10]", "The resistance of the Σ41 (338)[1-10] symmetric tilt boundary in cubic conductors"], "method": "Landauer transmission at zero bias between two semi-infinite perfect crystals, from plane-wave PAW DFT in our DFT code, in r²SCAN, PBEsol and LAK (the meta-GGA of Lebeda, Aschebrock and Kümmel), all on one structure. The junction's potential comes from a slab of 142 atoms, with about 15 Å or more of each crystal, k-points that span 38 Å or more, a Gaussian smearing of 0.1 eV and no search for lower electronic states. The program then solved that slab again with Fermi–Dirac occupations at 300 K, on k-points that it chose for an error of 1% in the resistance (126 inequivalent ones in r²SCAN, where the table of runs counts the first run's). Each crystal's potential comes from a bulk run of its own. The plane waves fade out smoothly around 450 eV in r²SCAN, 300 eV in PBEsol and 570 eV in LAK. The conductance per area, G, is averaged over the electrons' energies at 300 K, with the atoms at rest, and is summed over 386 inequivalent k-points in r²SCAN, which the program refined. With G₁ and G₂ the perfect crystals' ballistic conductances, the specific resistance is 1/G − (1/G₁ + 1/G₂)/2, a formula that takes the arriving electrons' directions to be randomised. 1 fΩ m² is 10⁻¹⁵ Ω m².", "structure_found_by": "The clean boundary is flat, ordered and at 0 K. 856 trials on interatomic potentials, ranked by the learned potential PET-MAD, proposed its forms. r²SCAN relaxed the best in a periodic bicrystal, whose boundaries are about 13 Å apart, and this is the lowest that ended soundly, or the simplest that ties with it. It was then set between two perfect crystals at r²SCAN's lattice, which were held at the offset of that bicrystal's grains, and r²SCAN relaxed the 20 Å between them again, in a slab with about 7 Å or more of each.", "tests": "On 15 ordered grain boundaries in 11 conductors, 25 Å of each crystal in the slab changed the resistance by at most 0.5%. Relaxing a region about 10 Å thicker around each of those boundaries changed its resistance by at most 2%. As a second code, SIESTA with TBtrans repeated 200 of our smaller ordered boundaries in PBEsol, on the same structures and by the same formula. Of those, 95 had a guest, and 183 were drawn at random. It gave no result on 2 more. Our DFT code's whole resistance differed from SIESTA's by a median 1.3%, and by at most 20%.", "lab_check": "This method missed its lab check. As a share of what measured polycrystals show for each boundary crossed, which is itself uncertain by up to twofold, the median resistance of clean coincidence boundaries was about 90% in Al, 20% in Cu and 20% in Ni. Against less certain measurements it was about 50% in Au and 80% in Mo. Aluminium's coherent twin resisted 9 times as much as in its one measurement, in each of two programs. Earlier studies by this method missed too, as real boundaries in bulk metals resisted more than the calculated ones.", "doubts": ["Some of these results are doubtful; see the notes after them."], "results": {"r²SCAN": {"specific_resistance_fOhm_m2": 0.77, "conductance_per_fOhm_m2": 0.6281, "perfect_crystal's_ballistic_conductance_per_fOhm_m2": 1.22, "percent_of_channels_reflected": 48.4, "program's_estimate_of_the_k_sum's_error_in_the_conductance_percent": 0.9}, "PBEsol": {"specific_resistance_fOhm_m2": 0.745, "conductance_per_fOhm_m2": 0.6487, "perfect_crystal's_ballistic_conductance_per_fOhm_m2": 1.26, "percent_of_channels_reflected": 48.3, "program's_estimate_of_the_k_sum's_error_in_the_conductance_percent": 0.9}, "LAK": {"specific_resistance_fOhm_m2": 0.8, "conductance_per_fOhm_m2": 0.6042, "perfect_crystal's_ballistic_conductance_per_fOhm_m2": 1.17, "percent_of_channels_reflected": 48.4, "program's_estimate_of_the_k_sum's_error_in_the_conductance_percent": 0.9}}, "range_across_methods_as_percent_of_their_mean": 7.2, "resistivity_that_one_such_boundary_across_a_line_every_10_nm_would_add_uOhm_cm": {"r²SCAN": 7.7, "PBEsol": 7.45, "LAK": 8.0}, "copper_calculated_likewise": {"boundary": "Σ5 (210)[001] symmetric tilt boundary", "specific_resistance_fOhm_m2": {"r²SCAN": 0.142, "PBEsol": 0.14, "LAK": 0.146}, "this_boundary's_over_that": {"r²SCAN": 5.4, "PBEsol": 5.3, "LAK": 5.5}}, "the_boundary": {"about": "In r²SCAN, for the clean boundary in the periodic bicrystal. A bond joins atoms within 3.8 Å. An atom is disturbed if its neighbours lie, as a root mean square, over a tenth of the shortest bond from their places in either grain.", "lattice_constants_A": [3.151, 3.151, 3.151], "energy_J_m2": 1.901, "excess_volume_A3_per_A2": 0.26, "repeat's_area_A2": 44.9, "the_boundary's_plane_is": "no mirror or glide plane", "disturbed_atoms_per_nm2": 31.1, "net_bonds_missing_per_nm2": 8.9, "shortest_distances_A": {"bicrystal": {"Mo–Mo": 2.46}, "bulk": {"Mo–Mo": 2.73}}}, "its_electrons": {"method": "r²SCAN", "percent_reflected_at_0.15_eV_below_the_Fermi_level_at_it_and_0.15_eV_above": [46, 48, 49], "least_and_most_Bader_charge_e": {"between_the_crystals": {"Mo": [-0.18, 0.22]}, "in_the_lower_crystal": {"Mo": 0.0}}}, "structure": {"repeat_in_the_plane_A": [[4.4559, 0.0, 0.0], [-2.2279, 10.0874, 0.0]], "lower_crystal": {"fills_the_heights_below_A": 3.516, "vectors_A": [[-4.4559, 0.0, 0.0], [-2.2279, -10.0874, 0.0], [0.0, -2.7064, 0.3479]], "atoms_A": [["Mo", 1.114, 6.45, 6.821]]}, "atoms_between_A": [["Mo", 3.342, 0.55, 3.685], ["Mo", 1.114, 7.924, 4.032], ["Mo", 1.114, 5.225, 4.379], ["Mo", 1.114, 2.517, 4.727], ["Mo", -1.114, 9.885, 5.08], ["Mo", -1.114, 7.178, 5.438], ["Mo", 3.342, 4.484, 5.773], ["Mo", 3.342, 1.782, 6.108], ["Mo", 1.114, 9.148, 6.461], ["Mo", 1.114, 6.441, 6.831], ["Mo", 1.114, 3.764, 7.161], ["Mo", 1.114, 1.043, 7.499], ["Mo", -1.114, 8.389, 7.869], ["Mo", -1.114, 5.714, 8.256], ["Mo", 3.342, 3.046, 8.547], ["Mo", 3.342, 0.306, 8.859], ["Mo", 1.114, 7.65, 9.277], ["Mo", 1.114, 5.014, 9.666], ["Mo", 1.114, 2.323, 9.893], ["Mo", -1.114, 9.618, 10.208], ["Mo", -1.114, 6.922, 10.834], ["Mo", 3.342, 4.276, 11.064], ["Mo", 3.342, 1.548, 11.216], ["Mo", 1.114, 8.804, 11.54], ["Mo", 1.114, 6.225, 12.273], ["Mo", 1.114, 3.493, 12.377], ["Mo", 1.114, 0.718, 12.444], ["Mo", 1.114, 9.966, 13.702], ["Mo", 3.342, 2.63, 13.731], ["Mo", -1.114, 5.394, 13.774], ["Mo", -1.114, 8.042, 14.026], ["Mo", 1.114, 0.692, 15.0], ["Mo", 1.114, 3.416, 15.11], ["Mo", 1.114, 6.119, 15.259], ["Mo", 1.114, 8.725, 15.87], ["Mo", 3.342, 1.456, 16.251], ["Mo", 3.342, 4.168, 16.436], ["Mo", -1.114, 6.815, 16.693], ["Mo", -1.114, 9.514, 17.217], ["Mo", 1.114, 2.213, 17.589], ["Mo", 1.114, 4.897, 17.832], ["Mo", 1.114, 7.547, 18.176], ["Mo", 3.342, 0.189, 18.588], ["Mo", 3.342, 2.932, 18.933], ["Mo", -1.114, 5.613, 19.228], ["Mo", -1.114, 8.289, 19.598], ["Mo", 1.114, 0.929, 19.971], ["Mo", 1.114, 3.653, 20.315], ["Mo", 1.114, 6.335, 20.639], ["Mo", 1.114, 9.038, 21.002], ["Mo", 3.342, 1.669, 21.357], ["Mo", 3.342, 4.377, 21.699], ["Mo", -1.114, 7.08, 22.036], ["Mo", -1.114, 9.784, 22.397], ["Mo", 1.114, 2.409, 22.751], ["Mo", 1.114, 5.124, 23.089]], "upper_crystal": {"fills_the_heights_above_A": 23.258, "vectors_A": [[4.4559, 0.0, 0.0], [2.2279, 10.0874, 0.0], [0.0, 2.7064, 0.3479]], "atoms_A": [["Mo", 1.114, 3.637, 20.301]]}}, "notes_on_the_results": {"doubts": ["In the transmission's longer slab r²SCAN leaves a force of 0.11 eV/Å on a relaxed atom."]}, "run_times": ["r²SCAN relaxation between two leads, in our DFT code (96 atoms): 13 s on one H200.", "r²SCAN transmission in our DFT code (142 atoms): 391 s on one H200.", "PBEsol transmission in our DFT code (142 atoms): 273 s on one H200.", "LAK transmission in our DFT code (142 atoms): 618 s on one H200."]}